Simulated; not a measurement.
{"formula": "Cu3TaTeSe3", "space_group": "R3m", "property": "lattice thermal conductivity", "of": {"temperature_K": 600}, "method": {"name": "the phonons' Boltzmann equation with three-phonon, four-phonon and isotope scattering, and wave-like tunnelling between branches, on forces from r²SCAN", "program": "The DFT code, phono3py 4.13 and FourPhonon 1.3, with our own scripts for the force constants", "known_error": "In our test of r²SCAN near 300 K on 7 crystals with such strongly damped phonons, it was typically a factor of 1.4 from the measured value, and mostly too low."}, "notes": ["Te and Se are ordered here on sites with like surroundings, over which a real sample may mix them at random. The conductivity is the ordered model's. Scattering by disorder is left out, so the disordered alloy's may be several times lower, above all where it mixes unlike masses.", "The conductivity is a mean over directions, for the perfect lattice as it is at 0 K, whether or not that survives to this temperature.", "The force constants were fitted to the forces in 170 randomly displaced supercells, with Born charges found by perturbation theory with r²SCAN.", "The strongest bonds set the cubic forces' share, which says little of a loosely held atom.", "The carriers' medians are weighted by the heat that each mode carries, and that of the free path needn't be the product of the other two. These medians follow whichever modes still carry the heat, so more scattering can raise them.", "Branches are counted from the lowest at each wavevector.", "The phonons' mesh has 1,701 wavevectors, and a listed mode's share of the heat is that of all its equivalent wavevectors together. The modes nearest Γ also stand for the longer waves that the mesh misses, so their shares, and those of the lowest frequencies, depend on the mesh.", "Tunnelling between branches is in the conductivity, and is left out of the shares of the heat and of the medians.", "Wavevectors q are in the reciprocal axes of the conventional cell.", "The values leave out spin–orbit coupling.", "The remaining notes are on the crystal's structure and ground state.", "r²SCAN puts Cu's and Ag's filled d levels too high, so such a compound's gap is typically 0.6 to 1.1 eV too narrow, and can close."], "caution": "Some of these results are doubtful; see the notes after them.", "values": {"conductivity_W_per_m_K": 2.1, "conductivity_by_axis_W_per_m_K": {"a": 2.0, "b": 2.0, "c": 2.2}, "isotopically_pure_conductivity_W_per_m_K": 2.1, "conductivity_in_100_nm_grains_W_per_m_K": 1.4, "conductivity_by_axis_within_one_100_nm_grain_W_per_m_K": {"a": 1.3, "b": 1.3, "c": 1.4}, "frequency_below_which_heat_is_carried_in_100_nm_grains_cm-1": {"50%": 36, "90%": 63}, "percent_of_heat_by_the_lowest_three_branches_in_100_nm_grains": 89, "lattice_thermal_diffusivity_mm2_per_s": 1.2, "isochoric_heat_capacity_MJ_per_m3_K": 1.73, "heat_carriers": {"median_free_path_nm": 49, "median_speed_km_per_s": 1.8, "median_lifetime_ps": 26, "percent_of_heat_capacity_that_carries_half_the_heat": 0.75}, "frequency_below_which_heat_is_carried_cm-1": {"50%": 30, "90%": 56}, "percent_of_heat_by_frequency_cm-1": {"0 to 10": 2, "10 to 20": 23, "20 to 30": 23, "30 to 40": 25, "40 to 50": 13, "50 to 60": 7, "60 to 70": 3, "over 70": 4}, "percent_of_heat_by_branch": {"1": 31, "2": 29, "3": 33, "4": 3, "5": 1, "6": 1, "7 to 24": 3}, "modes_that_carry_the_most_heat": [{"branch": 3, "at": "q = (1/9, 0, 0)", "equivalent_wavevectors": 6, "frequency_cm-1": 17, "speed_km_per_s": 3.1, "lifetime_ps": 68, "percent_of_heat": 4.7}, {"branch": 3, "at": "q = (0, 0, 1/7)", "equivalent_wavevectors": 2, "frequency_cm-1": 16, "speed_km_per_s": 3.2, "lifetime_ps": 140, "percent_of_heat": 3.5}, {"branch": 3, "at": "q = (0, 1/9, 1/7)", "equivalent_wavevectors": 6, "frequency_cm-1": 23, "speed_km_per_s": 3.1, "lifetime_ps": 46, "percent_of_heat": 2.7}, {"branch": 2, "at": "q = (1/9, 0, 0)", "equivalent_wavevectors": 6, "frequency_cm-1": 11, "speed_km_per_s": 2.1, "lifetime_ps": 84, "percent_of_heat": 2.5}, {"branch": 3, "at": "q = (1/9, 0, 1/7)", "equivalent_wavevectors": 6, "frequency_cm-1": 24, "speed_km_per_s": 3.3, "lifetime_ps": 38, "percent_of_heat": 2.4}, {"branch": 1, "at": "q = (1/9, 0, 0)", "equivalent_wavevectors": 6, "frequency_cm-1": 10, "speed_km_per_s": 1.9, "lifetime_ps": 87, "percent_of_heat": 2.1}, {"branch": 3, "at": "q = (1/9, 1/9, 1/7)", "equivalent_wavevectors": 12, "frequency_cm-1": 33, "speed_km_per_s": 3.0, "lifetime_ps": 23, "percent_of_heat": 2.0}, {"branch": 3, "at": "q = (1/9, 1/9, 0)", "equivalent_wavevectors": 6, "frequency_cm-1": 28, "speed_km_per_s": 2.9, "lifetime_ps": 41, "percent_of_heat": 1.8}], "heat_capacity_weighted_anharmonic_linewidth_percent_of_frequency": 4.5, "that_linewidth_without_four_phonon_scattering_percent": 2.0, "cubic_forces_at_classical_thermal_displacements_percent_of_harmonic": 28, "four_phonon_percent_of_heat_carrying_phonons_scattering": 13, "tunnelling_percent_of_conductivity": 4}, "structure": {"cell": {"a": 8.197, "c": 9.766}, "sites": [["Cu", "9b", 0.1654, 0.8346, 0], ["Ta", "3a", 0, 0, 0.1674], ["Te", "3a", 0, 0, 0.4388], ["Se", "9b", 0.1716, 0.8284, 0.7498]], "relaxed_in": "r²SCAN", "starting_structure": "a guess, made by putting other elements into another crystal's structure, and relaxing or resizing it with learned potentials"}, "ground_state": {"method": "r²SCAN", "program": "dft", "energy_above_hull_meV_per_atom": 0, "magnetic_order": "none"}, "notes_on_the_results": {"notes": ["The conductivity would be 16% higher without four-phonon scattering, and 1% lower in the relaxation-time approximation.", "Our own correction for the longest sound waves, which phono3py's mesh samples poorly, gives 11% of the conductivity.", "The grains' walls are taken to scatter every phonon. The conductivity in grains includes 0.08 W/(m K) of tunnelling, which was calculated again with the walls' scattering added to the modes' widths. The values by axis within one grain include tunnelling.", "Tunnelling isn't calculated again for the mean values without four-phonon scattering and with one isotope of each element, but is held at 0.08 W/(m K).", "By the fitted force constants, the lowest optical mode at Γ is 71 cm⁻¹, with 48% of its kinetic energy on Cu, 28% on Te and 23% on Se; and the lowest mode of the waves that double the cell, at q = (1/2, 0, 1/2), is 37 cm⁻¹, with 35% of its kinetic energy on Se, 27% on Cu, 26% on Ta and 12% on Te. Under 40 cm⁻¹ the fit can be off by tens of cm⁻¹, and can hide a weak instability. A mode can be low because its atoms are heavy, so these shares needn't show which atom is held most loosely.", "At 600 K its phonons are strongly damped. Heat then also shifts their frequencies, which is left out, and can change the value by a third or more.", "A separate calculation of its harmonic spectrum, by frozen waves, found no imaginary mode at its own wavevectors."]}, "run_times": {"this_property": ["Drawing of randomly displaced supercells: 2 s on 4 vCPUs (AMD EPYC).", "r²SCAN single point, 60 runs: from 11 s (32 atoms, 12 k-points) to 30 s (40 atoms, 12 k-points) on 16 vCPUs, summing to 18 min.", "r²SCAN single point, 114 runs: from 17 s (24 atoms, 2×2×2 k-mesh) to 55 s (40 atoms, 6 k-points) on 4 vCPUs (AMD EPYC), summing to 66 min.", "r²SCAN DFPT permittivity and Born charges with their ground state (8 atoms, 108 k-points, further k-points of its own for the field's response): 22 s on 16 vCPUs (AMD EPYC).", "phono3py and FourPhonon, phonon Boltzmann transport with three-phonon scattering and randomly sampled four-phonon processes, after a fit of force constants to given forces (8 atoms, 1,701 three-phonon q-points): 3.1 min on 16 vCPUs (Intel Xeon).", "Together these used 10 vCPU-hours."]}}